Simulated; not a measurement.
{"series": "Cs through openings in monolayer h-BN", "what_changes": "the opening", "about": "These values are gathered from the members' own records, and the series may have further members that aren't given here. A pair of members is compared in the methods that have both. The methods disagree on it if two put it in opposite orders, each by more than any stated margin, and it's otherwise too close to tell if one is within that margin. Signs are counted likewise. A percentage is null where the mean size is within the margin. Agreement between methods doesn't show that they're right.", "quantities": [{"quantity": "the barrier for one neutral atom to pass through, from where it lands on the upper face (0 where it falls into the opening; a low one can hide a deep trap, as it leaves out the energy to get away), in eV", "methods_and_checks": ["Plane-wave PAW DFT in our DFT code, on a neutral, free-standing sheet. r²SCAN+rVV10 (in TaS₂ and NbS₂, rev-vdW-DF2) relaxed the minima and paths, which the learned potential PET-MAD-S 1.6 proposed, and the other functionals are single points at its structures. The barriers are unchecked, as we found no measured one for a metal's passage through a known opening. Against related measurements, mostly on supported sheets or bulk crystals, r²SCAN+rVV10 missed two of our marks. Taking a top under the free atom's energy plus 0.3 eV as passable, it gave 4 of 5 reported outcomes (3 of them inferred with DFT's help), but not the only one that was blocked, Au at bilayer silica. For K on graphene it gave a binding 46% (0.46 eV) stronger, and a height just over 7% lower, than those on graphite, against marks of 25% and 7%. It met our marks on 6 bond lengths in graphene's holes (1.2% off on average; 4 are EXAFS fits of N-doped carbon powders) and on adatoms' sites and magnetism (5 of 6 right, but not Co's site). The search can miss a lower path or minimum. A second one, with other random starts and twice the effort, moved 5 of 58 random cases' barriers by over 0.1 eV: one down by 0.4 eV (53%), and four up by 8 to 14%. Another learned potential led DFT to a barrier over 0.1 eV lower in 2 of 27 (by 4 to 5%), and to such a deeper minimum in 1 of 28 (by 7% of its binding). Cells about twice as large moved 10 barriers by 0.05 eV on average (1.5% of their mean, but 45% of the smallest), and their binding energies by up to 7%, though the cases that depend most on the k-mesh weren't among them. In 4 cases VASP, on the same structures, differed by up to 0.02 eV in the barrier (at most 8%) and up to 0.13 eV in the binding energy (29% of that one)."], "members": [{"member": "a 21.8° tilt boundary of pentagons and heptagons, with B–B bonds", "r²SCAN+rVV10": 9.72, "HSE06+rVV10": 9.96, "rev-vdW-DF2": 9.46, "RPBE": 9.21}, {"member": "a 21.8° tilt boundary of pentagons and heptagons, with N–N bonds", "note": "On the way from below the atom meets a trap, out of which it has to climb about 9.8 eV in r²SCAN+rVV10, more than the barrier from that side.", "r²SCAN+rVV10": 9.6, "HSE06+rVV10": 10.18, "rev-vdW-DF2": 9.24, "RPBE": 8.7}, {"member": "no defect", "r²SCAN+rVV10": 13.61, "HSE06+rVV10": 13.96, "rev-vdW-DF2": 13.16, "RPBE": 12.72}, {"member": "a single B vacancy", "r²SCAN+rVV10": 8.1, "HSE06+rVV10": 8.25, "rev-vdW-DF2": 7.62, "RPBE": 7.28}, {"member": "a single B vacancy whose 3 rim atoms are replaced by O", "r²SCAN+rVV10": 7.32, "HSE06+rVV10": 7.54, "rev-vdW-DF2": 7.13, "RPBE": 6.78}, {"member": "a single N vacancy", "note": "In r²SCAN+rVV10 the cell's moment is 0 μB at the upper landing and 2 at the top, so the barrier assumes that the spin changes freely on the way.", "r²SCAN+rVV10": 10.03, "HSE06+rVV10": 10.22, "rev-vdW-DF2": 10.08, "RPBE": 10.11}, {"member": "a divacancy", "r²SCAN+rVV10": 5.67, "HSE06+rVV10": 5.6, "rev-vdW-DF2": 5.6, "RPBE": 5.72}, {"member": "a four-atom hole (one B and its three neighbours)", "r²SCAN+rVV10": 6.89, "HSE06+rVV10": 6.52, "rev-vdW-DF2": 6.81, "RPBE": 7.33}, {"member": "a four-atom hole (one N and its three neighbours)", "note": "In r²SCAN+rVV10 the opening holds the atom 4.3 eV more tightly than the perfect sheet does, so getting away costs more than passing.", "r²SCAN+rVV10": 1.26, "HSE06+rVV10": 1.03, "rev-vdW-DF2": 1.71, "RPBE": 1.93}, {"member": "a four-atom hole (one N and its three neighbours) whose 6 rim atoms are replaced by O", "r²SCAN+rVV10": 1.72, "HSE06+rVV10": 1.61, "rev-vdW-DF2": 1.68, "RPBE": 2.05}, {"member": "a four-atom hole (one N and its three neighbours) whose 6 rim atoms each carry one H", "r²SCAN+rVV10": 2.67, "HSE06+rVV10": 2.73, "rev-vdW-DF2": 2.56, "RPBE": 2.73}, {"member": "a six-atom hole (one ring)", "note": "In r²SCAN+rVV10 the opening holds the atom 3.0 eV more tightly than the perfect sheet does, so getting away costs more than passing.", "r²SCAN+rVV10": 0.25, "HSE06+rVV10": 0.21, "rev-vdW-DF2": 0.27, "RPBE": 0.41}, {"member": "a six-atom hole (one ring) whose 6 rim atoms each carry one H", "r²SCAN+rVV10": 2.63, "HSE06+rVV10": 2.81, "rev-vdW-DF2": 2.64, "RPBE": 2.6}], "agreement": {"margin": 0.1, "all methods": {"on_each_member's_sign": {"agree": 13, "disagree": 0}, "on_each_pair's_order": {"agree": 72, "disagree": 2, "too_close_to_tell": 4}}, "HSE06+rVV10 against r²SCAN+rVV10": {"on_each_member's_sign": {"agree": 13, "disagree": 0}, "on_each_pair's_order": {"agree": 75, "disagree": 1, "too_close_to_tell": 2}, "mean_difference": 0.0885, "mean_absolute_difference_as_percent_of_the_mean_size": 3.5, "mean_absolute_difference_in_changes_between_members_as_percent_of_their_mean_size": 6.0}, "rev-vdW-DF2 against r²SCAN+rVV10": {"on_each_member's_sign": {"agree": 13, "disagree": 0}, "on_each_pair's_order": {"agree": 76, "disagree": 0, "too_close_to_tell": 2}, "mean_difference": -0.116, "mean_absolute_difference_as_percent_of_the_mean_size": 3.2, "mean_absolute_difference_in_changes_between_members_as_percent_of_their_mean_size": 5.7}, "RPBE against r²SCAN+rVV10": {"on_each_member's_sign": {"agree": 13, "disagree": 0}, "on_each_pair's_order": {"agree": 75, "disagree": 1, "too_close_to_tell": 2}, "mean_difference": -0.146, "mean_absolute_difference_as_percent_of_the_mean_size": 6.9, "mean_absolute_difference_in_changes_between_members_as_percent_of_their_mean_size": 12.7}}}, {"quantity": "the atom's binding energy in the deepest minimum that was found at the opening with the sheet's atoms in their places, from the free atom (positive where it binds), in eV", "methods_and_checks": ["Plane-wave PAW DFT in our DFT code, on a neutral, free-standing sheet. r²SCAN+rVV10 (in TaS₂ and NbS₂, rev-vdW-DF2) relaxed the minima and paths, which the learned potential PET-MAD-S 1.6 proposed, and the other functionals are single points at its structures. The barriers are unchecked, as we found no measured one for a metal's passage through a known opening. Against related measurements, mostly on supported sheets or bulk crystals, r²SCAN+rVV10 missed two of our marks. Taking a top under the free atom's energy plus 0.3 eV as passable, it gave 4 of 5 reported outcomes (3 of them inferred with DFT's help), but not the only one that was blocked, Au at bilayer silica. For K on graphene it gave a binding 46% (0.46 eV) stronger, and a height just over 7% lower, than those on graphite, against marks of 25% and 7%. It met our marks on 6 bond lengths in graphene's holes (1.2% off on average; 4 are EXAFS fits of N-doped carbon powders) and on adatoms' sites and magnetism (5 of 6 right, but not Co's site). The search can miss a lower path or minimum. A second one, with other random starts and twice the effort, moved 5 of 58 random cases' barriers by over 0.1 eV: one down by 0.4 eV (53%), and four up by 8 to 14%. Another learned potential led DFT to a barrier over 0.1 eV lower in 2 of 27 (by 4 to 5%), and to such a deeper minimum in 1 of 28 (by 7% of its binding). Cells about twice as large moved 10 barriers by 0.05 eV on average (1.5% of their mean, but 45% of the smallest), and their binding energies by up to 7%, though the cases that depend most on the k-mesh weren't among them. In 4 cases VASP, on the same structures, differed by up to 0.02 eV in the barrier (at most 8%) and up to 0.13 eV in the binding energy (29% of that one)."], "members": [{"member": "a 21.8° tilt boundary of pentagons and heptagons, with B–B bonds", "r²SCAN+rVV10": 0.81, "HSE06+rVV10": 0.69, "rev-vdW-DF2": 0.69, "RPBE": 0.19}, {"member": "a 21.8° tilt boundary of pentagons and heptagons, with N–N bonds", "r²SCAN+rVV10": 0.54, "HSE06+rVV10": 0.13, "rev-vdW-DF2": 0.36, "RPBE": 0.19}, {"member": "no defect", "r²SCAN+rVV10": 0.28, "HSE06+rVV10": 0.28, "rev-vdW-DF2": 0.3, "RPBE": -0.1}, {"member": "a single B vacancy", "r²SCAN+rVV10": 4.29, "HSE06+rVV10": 4.27, "rev-vdW-DF2": 4.23, "RPBE": 3.74}, {"member": "a single B vacancy whose 3 rim atoms are replaced by O", "r²SCAN+rVV10": 0.52, "HSE06+rVV10": 0.5, "rev-vdW-DF2": 0.53, "RPBE": -0.01}, {"member": "a single N vacancy", "r²SCAN+rVV10": 1.42, "HSE06+rVV10": 1.4, "rev-vdW-DF2": 1.47, "RPBE": 1.16}, {"member": "a divacancy", "r²SCAN+rVV10": 3.91, "HSE06+rVV10": 3.89, "rev-vdW-DF2": 3.78, "RPBE": 3.33}, {"member": "a four-atom hole (one B and its three neighbours)", "r²SCAN+rVV10": 1.05, "HSE06+rVV10": 0.9, "rev-vdW-DF2": 0.88, "RPBE": 0.49}, {"member": "a four-atom hole (one N and its three neighbours)", "r²SCAN+rVV10": 4.57, "HSE06+rVV10": 3.96, "rev-vdW-DF2": 3.69, "RPBE": 2.86}, {"member": "a four-atom hole (one N and its three neighbours) whose 6 rim atoms are replaced by O", "r²SCAN+rVV10": 0.93, "HSE06+rVV10": 0.9, "rev-vdW-DF2": 0.94, "RPBE": 0.26}, {"member": "a four-atom hole (one N and its three neighbours) whose 6 rim atoms each carry one H", "r²SCAN+rVV10": 0.36, "HSE06+rVV10": 0.35, "rev-vdW-DF2": 0.38, "RPBE": -0.06}, {"member": "a six-atom hole (one ring)", "r²SCAN+rVV10": 3.28, "HSE06+rVV10": 3.19, "rev-vdW-DF2": 2.9, "RPBE": 2.46}, {"member": "a six-atom hole (one ring) whose 6 rim atoms each carry one H", "r²SCAN+rVV10": 0.28, "HSE06+rVV10": 0.26, "rev-vdW-DF2": 0.3, "RPBE": -0.06}], "agreement": {"margin": 0.1, "all methods": {"on_each_member's_sign": {"agree": 9, "disagree": 0, "too_close_to_tell": 4}, "on_each_pair's_order": {"agree": 62, "disagree": 6, "too_close_to_tell": 10}}, "HSE06+rVV10 against r²SCAN+rVV10": {"on_each_member's_sign": {"agree": 13, "disagree": 0}, "on_each_pair's_order": {"agree": 68, "disagree": 4, "too_close_to_tell": 6}, "mean_difference": -0.117, "mean_absolute_difference_as_percent_of_the_mean_size": 6.8, "mean_absolute_difference_in_changes_between_members_as_percent_of_their_mean_size": 9.4}, "rev-vdW-DF2 against r²SCAN+rVV10": {"on_each_member's_sign": {"agree": 13, "disagree": 0}, "on_each_pair's_order": {"agree": 68, "disagree": 1, "too_close_to_tell": 9}, "mean_difference": -0.138, "mean_absolute_difference_as_percent_of_the_mean_size": 9.2, "mean_absolute_difference_in_changes_between_members_as_percent_of_their_mean_size": 13.3}, "RPBE against r²SCAN+rVV10": {"on_each_member's_sign": {"agree": 9, "disagree": 0, "too_close_to_tell": 4}, "on_each_pair's_order": {"agree": 66, "disagree": 2, "too_close_to_tell": 10}, "mean_difference": -0.599, "mean_absolute_difference_as_percent_of_the_mean_size": 35.0, "mean_absolute_difference_in_changes_between_members_as_percent_of_their_mean_size": 19.1}}}]}